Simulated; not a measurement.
{"formula": "Mg2Pt3O8", "space_group": "C2/m", "property": "point defect", "of": {"defect": "interstitial Pt"}, "method": {"name": "r²SCAN supercell at one k-point, searched from several starting structures in PBEsol, relaxed in VASP, given its energies by single points in our DFT code, corrected for its size, and set against HSE06's band edges", "program": "VASP 6.6.1 for the supercells' structures, with our DFT code for their energies, our DFT code for the band edges and the permittivity, and pydefect 0.10.1 for the correction", "known_error": "This sort of defect wasn't checked systematically, but donors' levels deeper than 0.1 eV were 0.4 eV from measured ones on average, and anion vacancies' 0.6 eV; formation energies were 0.5 eV off for Schottky and Frenkel pairs, nearly all in halides, and a like calculation of neutral oxygen vacancies was 0.8 eV off. All those tests but the oxygen vacancies' had VASP's energies for the supercells, and not our DFT code's. The cells weren't relaxed again in our DFT code, which would usually change the energies only slightly. A capture's relaxation and emission peak are more sensitive to that."}, "notes": ["Charges from +4 to −2 were calculated, in a supercell of 78 atoms whose images lie 9.6 Å apart. There, at one mean-value k-point, away from Γ, VASP relaxed 18 defect structures with PBEsol, and then, with r²SCAN, the best at each charge that the defect held. A relaxation stops, often at its first step in the second functional, once it is predicted to gain under 4 meV more in the first or 8 meV in the second, and that gain is counted. One that runs out of steps may have up to 50 meV left. The size correction (after Kumagai and Oba) uses a static permittivity of 7.3 to 10.3 by axis.", "The remaining notes are on the crystal's structure and ground state.", "In our tests on compounds of Rh, Ir, Pd, Pt or Au with oxygen or a halogen, the gap in r²SCAN was typically 30 to 50% narrower than HSE06's, which may itself be too wide."], "caution": "Some of these results are doubtful; see the notes after them.", "values": {"host_band_gap_eV": 3.04, "stable_charges": [2, 0, -1, -2], "transition_levels": [{"charges": "+2/0", "above_valence_band_eV": 1.28, "below_conduction_band_eV": 1.76}, {"charges": "0/-1", "above_valence_band_eV": 1.99, "below_conduction_band_eV": 1.06}, {"charges": "-1/-2", "above_valence_band_eV": 2.87, "below_conduction_band_eV": 0.17}], "formation_energy_with_fermi_level_at_valence_band_top_eV": {"+2": 2.97, "+1": 4.39, "0": 5.53, "-1": 7.52, "-2": 10.39}, "formation_energy_with_fermi_level_in_mid_gap_eV": 5.53, "growth_for_these_energies": {"chemical_potentials_from_elements_at_0_K_eV": {"Pt": -1.11}, "in_equilibrium_with": ["the phases into which the crystal would decompose, in its place", "solid PtO₂ from the Materials Project", "solid Mg₂PtO₄ (structure by analogy)", "solid MgPt₃O₆ from the Materials Project"]}, "unpaired_electrons": {"+2": 0, "0": 0, "-1": 1, "-2": null}, "capture_of_a_carrier": {"charge_before": 2, "captures": "electron", "zero_phonon_line_eV": 1.62, "relaxation_energy_eV": 0.29, "mean_phonon_energy_meV": 60, "huang_rhys_factor": null, "classical_barrier_to_nonradiative_capture_eV": null, "emission_peak_if_radiative_eV": 1.33, "emission_width_at_300_K_eV": 0.34}}, "structure": {"cell": {"a": 9.634, "b": 6.03, "c": 5.297, "beta": 100.75}, "sites": [["Mg", "4i", 0.2976, 0, 0.9202], ["Pt", "2a", 0, 0, 0], ["Pt", "4h", 0, 0.2516, 0.5], ["O", "4i", 0.1046, 0, 0.3645], ["O", "4i", 0.3961, 0, 0.6274], ["O", "8j", 0.1224, 0.2276, 0.8574]], "relaxed_in": "r²SCAN", "starting_structure": "a calculated one from the Alexandria database"}, "ground_state": {"method": "r²SCAN", "program": "our DFT code", "energy_above_hull_meV_per_atom": 35, "magnetic_order": "none"}, "notes_on_the_results": {"notes": ["Aligned by the mean electrostatic potential, HSE06's valence-band top lies 0.91 eV below r²SCAN's, and its conduction-band bottom 0.44 eV above r²SCAN's, whose gap is 1.69 eV with the supercell's settings. These values leave out spin–orbit coupling, which widens the ground state's gap by 0.04 eV. Unless it is said below, a deep level stays put while those edges move, so its depth changes by that edge's shift.", "The formation energies and levels are from single points in our DFT code with r²SCAN, at the same k-point, on the structures that VASP relaxed: the perfect cell's and the defect's at charges of +2, +1, 0, −1 and −2. The elements' energies are our DFT code's too, as the chemical potentials are. The structures, the spins, the orbitals that decide which states count and the relaxation that follows a capture are VASP's. So are r²SCAN's own gap and band edges above, and the energy by which the perfect crystal traps a carrier, which therefore compares only roughly with the energies here.", "The level (+2/0) takes more than one electron at once (negative U), and there the charge +1 lies 0.14 eV higher.", "At a charge of +2, it has 4 O at 2.05 Å. At a charge of 0, it has 2 O at 1.88 to 1.92 Å. At a charge of −1, with one unpaired electron and 78% of the atoms' spin on three Pt and one O, it has 3 O at 1.90 to 2.14 Å, and one O atom has moved 1.2 Å away from it. At a charge of −2, with two unpaired electrons and 57% of the atoms' spin on two Pt, it has 2 O at 1.91 to 2.01 Å, and one O atom has moved 0.8 Å off its site.", "By these energies the crystal can't form from O₂ at 1000 K and 1 bar (−1.10 eV for O), so, of the growths that its competing phases allow, the one that needs the least of that gas is taken, whether or not it is the best. These energies put the crystal 35 meV per atom above its competing phases of other formulas, so it is taken as level with them, which narrows the chemical potentials' range or fixes them. From its element at 0 K, whatever else that would form, it costs 1.11 eV less.", "At a charge of +2 the defect can capture an electron from the conduction-band bottom, which frees 1.62 eV. The atoms then move, by 1.2 amu^½ Å in mass-weighted distance, and give 0.29 eV to phonons, so the emission peaks at 1.33 eV. Of that relaxation, 0.13 eV is the correction for the cell's size, mostly for the ions' polarisation beyond it. The motion and its forces are only those within the cell. By the forces that set off that motion, the phonons' mean energy is 60 meV. That makes the band 0.31 eV wide at half its height in the cold, and 0.34 eV at 300 K. The classical barrier to capture and the Huang–Rhys factor are too sensitive to the small forces that were left on the initial structure to be given. Any error in HSE06's gap passes into these energies. This capture is at the level (+2/+1), 1.42 eV above the valence-band top and 1.62 eV below the conduction-band bottom. That isn't among the levels above, since the state at a charge of +1 misses being stable by 0.14 eV where it comes nearest. In that state, with one unpaired electron and 43% of the atoms' spin on one Pt, it has 4 O at 2.10 Å. Stiff modes rule the phonons' mean energy, so a Huang–Rhys factor made from it would be a lower bound. This isn't the light of a transition within Pt's own d or f shells, which wasn't calculated. The electron is taken from its band's edge, though by this method it first traps itself in this crystal, by 0.55 eV, which would lower the zero-phonon line by as much. In our tests in GaN, this method's emission peaks were 0.15 to 0.9 eV too low.", "Where Pt has a partly filled d or f shell, its levels are less sure, since r²SCAN misplaces such a shell. The spin isn't settled, since with no unpaired electrons the charge of −2 lies only about 0.07 eV higher than with two. That near the conduction-band bottom, and at so high a charge, (−1/−2) may not lie in the gap at all, given the error of the correction for the cell's size.", "The level (−1/−2) lies inside r²SCAN's own conduction band, and would leave the gap if it moved with that edge to HSE06's. By this method, the last electron at a charge of −2 is bound hardly more deeply, if at all, than one that traps itself in the perfect crystal, which gains 0.55 eV with its self-interaction avoided. So it may belong or pass to the host, and that charge may not be stable. Each charge's spin was chosen at a k-point that splits degenerate levels, and in PBEsol unless another came close there, so a higher one may be the true one. Only its likeliest places were calculated, so a lower one may have been missed. Only the nearest neighbours are listed, so longer bonds may be left out. In such a compound of Pt, HSE06's gap may be too wide as well as too narrow, and the levels' depths err with it. The edges' error also passes into the formation energies of charged states, and of those with a shallow or localised carrier.", "The remaining notes are on the crystal's structure and ground state.", "Another structure of this formula, one built by analogy with a form of Ca₂Pt₃O₈, in space group R-3m, lies 8 meV per atom below the crystal."]}, "run_times": {"this_property": ["Our DFT code, r²SCAN single point (13 atoms, 72 k-points): 11 s on 4 vCPUs (Intel Xeon).", "Our DFT code, HSE06 single point with band energies (13 atoms, 75 k-points, bands at 6 k-points): 98 s on 16 vCPUs (Intel Xeon).", "Our DFT code, r²SCAN single point with band energies (13 atoms, 135 k-points, bands at 4 k-points): 14 s on 4 vCPUs (Intel Xeon).", "Our DFT code, r²SCAN DFPT Γ-point phonons, permittivity and Born charges with their ground state (13 atoms, 5×5×5 k-mesh, further k-points of its own for the field's response): 51 s on 16 vCPUs (AMD EPYC).", "pydefect, finite-size charge corrections, 22 runs: 2 to 3 s each on 4 vCPUs, summing to 50 s.", "Our DFT code, r²SCAN single point, 6 runs (1 k-point): from 30 s (79 atoms) to 69 s (79 atoms, spin-polarised, charged cell) on 4 vCPUs (Intel Xeon), summing to 4.8 min.", "Its runs, timed or not, include those on the perfect crystal, and any on an element, but not those behind its hull of competing phases."]}}